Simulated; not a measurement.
{"formula": "Ca3Zn4Ga4", "space_group": "Immm", "property": "plasma frequency and Fermi velocity", "method": {"name": "r²SCAN", "program": "The DFT code and BoltzTraP2 26.3.1", "known_error": "In our tests on 28 metals, its plasma frequencies missed the measured ones by 13% in the median and were mostly too high, most of all in the magnets Fe and FeSn, at 1.7 and 2.6 times the measured."}, "notes": ["BoltzTraP2 interpolated the bands from 1149 irreducible k-points. The sums over the Fermi surface are at 300 K, without spin–orbit coupling. The plasma frequency is Drude's, unscreened. All electrons are taken to have one mean free path λ, which isn't calculated. Correlations that make electrons heavier are left out."], "values": {"plasma_frequency_eV": 5.04, "rms_fermi_velocity_1e5_m_per_s": 7.04, "resistivity_times_mean_free_path_1e-16_ohm_m2": 14.5, "lowest_plasma_frequency_eV": 3.57, "highest_plasma_frequency_eV": 6.28, "resistivity_times_mean_free_path_along_best_axis_1e-16_ohm_m2": 10.1, "resistivity_times_mean_free_path_along_worst_axis_1e-16_ohm_m2": 29.3}, "structure": {"cell": {"a": 3.997, "b": 4.299, "c": 26.181}, "sites": [["Ca", "2a", 0, 0, 0], ["Ca", "4j", 0.5, 0, 0.3513], ["Zn", "4i", 0, 0, 0.2526], ["Zn", "4j", 0.5, 0, 0.0962], ["Ga", "4i", 0, 0, 0.451], ["Ga", "4j", 0.5, 0, 0.1915]], "relaxed_in": "r²SCAN", "starting_structure": "a calculated one from the Alexandria database"}, "ground_state": {"method": "r²SCAN", "program": "dft", "energy_above_hull_meV_per_atom": 29, "magnetic_order": "none"}, "notes_on_the_results": {"notes": ["The plasma frequency is 6.28 eV along a, 4.88 along b and 3.57 along c, with a root mean square of 5.04. On their own k-mesh, these sums have 0.40 states per eV and atom at the Fermi level.", "The resistivity times λ is 10.1 × 10⁻¹⁶ Ω m² along a, 13.5 along b and 29.3 along c, with a harmonic mean of 14.5."]}, "run_times": {"this_property": ["r²SCAN single point with band energies, 7 runs (11 atoms, 200 k-points): from 10 s (bands at 82 k-points) to 38 s (bands at 1,149 k-points) on 16 vCPUs (AMD EPYC), summing to 2.4 min.", "BoltzTraP2, band interpolation and Boltzmann transport, 4 runs (11 atoms, 10 bands): from 7 s (82 irreducible k-points) to 16 s (1,149 irreducible k-points) on 4 vCPUs (AMD EPYC), summing to 41 s.", "Together these used 41 vCPU-minutes."]}}